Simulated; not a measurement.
{"series": "Core levels of hydroxylated amorphous oxides", "what_changes": "the oxide", "about": "These values are gathered from the members' own records, and the series may have further members that aren't given here. A pair of members is compared in the methods that have both. The methods disagree on it if two put it in opposite orders, each by more than any stated margin, and it's otherwise too close to tell if one is within that margin. Signs are counted likewise. A percentage is null where the mean size is within the margin. Agreement between methods doesn't show that they're right.", "quantities": [{"quantity": "shift from the substrate's own line, of a top atom of the substrate's anion, in eV", "methods_and_checks": ["Plane-wave PAW DFT in VASP 6.6.1, as the difference of total energies with and without a core hole, corrected on a surface for the hole's periodic images. Each functional takes the same structure, which r²SCAN+rVV10 in our DFT code relaxed, mostly from a learned potential's proposal. Each element's binding energies are tied to one measured line, so the functionals' agreement on their size shows little, and it's their changes between members that test them. The runs have a frozen core, and on our test molecules r²SCAN's 2p shifts of Al, Si, P and S were on average 6 to 7% larger than all-electron PySCF's, by up to 0.6 eV, and some metals' were off by as large a share or more. A small shift whose initial- and final-state parts nearly cancel can be off by a larger one. A member with unlike atoms of an element gives the sort that its note names. Unless the quantity names an element, that atom can be of another element from one member to the next, as the one that binds comes first. Outside metals each face has its own zero, its vacuum level, so a change of binding energy between faces includes that of their potentials, and spectra wouldn't show it as it stands. Members can differ in their site and coverage, and their own records have the known errors."], "members": [{"member": "amorphous Al₂O₃ with 7.2 OH per nm²", "note": "1s of O bonded to H and 2 Al; the mean of 1 at 1.29 and 3 at 1.50 in r²SCAN", "r²SCAN": 1.45, "HSE06": 1.45, "PBEsol": 1.39}, {"member": "amorphous SiO₂ with 4.1 OH per nm²", "note": "1s of O bonded to H and Si; the mean of 2 at -0.41 and 4 at 0.72 in r²SCAN; its sort is unchecked against measurements", "r²SCAN": 0.34, "HSE06": 0.37, "PBEsol": 0.36}, {"member": "amorphous InGaZnO₄ with 6.9 OH per nm²", "note": "1s of O bonded to H, Ga and In; the mean of 1 at 1.44 and 2 at 2.65 in r²SCAN; its sort is unchecked against measurements", "r²SCAN": 2.25, "HSE06": 2.27, "PBEsol": 2.1}, {"member": "amorphous HfO₂ with 6.7 OH per nm²", "note": "1s of O bonded to H and 2 Hf; the mean of 1 at 1.04 and 5 at 2.17 in r²SCAN; its sort is unchecked against measurements", "r²SCAN": 1.98, "HSE06": 1.97, "PBEsol": 1.83}, {"member": "amorphous Ta₂O₅ with 4.7 OH per nm²", "note": "1s of O bonded to H and Ta; the mean of 3 at 0.32 and 1 at 2.12 in r²SCAN; its sort is unchecked against measurements", "r²SCAN": 0.77, "HSE06": 0.71, "PBEsol": 0.66}], "agreement": {"margin": 0.1, "all methods": {"on_each_member's_sign": {"agree": 5, "disagree": 0}, "on_each_pair's_order": {"agree": 10, "disagree": 0}}, "HSE06 against r²SCAN": {"on_each_member's_sign": {"agree": 5, "disagree": 0}, "on_each_pair's_order": {"agree": 10, "disagree": 0}, "mean_difference": -0.004, "mean_absolute_difference_as_percent_of_the_mean_size": 1.8, "mean_absolute_difference_in_changes_between_members_as_percent_of_their_mean_size": 4.2}, "PBEsol against r²SCAN": {"on_each_member's_sign": {"agree": 5, "disagree": 0}, "on_each_pair's_order": {"agree": 10, "disagree": 0}, "mean_difference": -0.09, "mean_absolute_difference_as_percent_of_the_mean_size": 7.2, "mean_absolute_difference_in_changes_between_members_as_percent_of_their_mean_size": 8.5}}}, {"quantity": "shift from the substrate's own line, of a top atom of the substrate's cation, metal or semiconductor, in eV", "methods_and_checks": ["Plane-wave PAW DFT in VASP 6.6.1, as the difference of total energies with and without a core hole, corrected on a surface for the hole's periodic images. Each functional takes the same structure, which r²SCAN+rVV10 in our DFT code relaxed, mostly from a learned potential's proposal. Each element's binding energies are tied to one measured line, so the functionals' agreement on their size shows little, and it's their changes between members that test them. The runs have a frozen core, and on our test molecules r²SCAN's 2p shifts of Al, Si, P and S were on average 6 to 7% larger than all-electron PySCF's, by up to 0.6 eV, and some metals' were off by as large a share or more. A small shift whose initial- and final-state parts nearly cancel can be off by a larger one. A member with unlike atoms of an element gives the sort that its note names. Unless the quantity names an element, that atom can be of another element from one member to the next, as the one that binds comes first. Outside metals each face has its own zero, its vacuum level, so a change of binding energy between faces includes that of their potentials, and spectra wouldn't show it as it stands. Members can differ in their site and coverage, and their own records have the known errors."], "members": [{"member": "amorphous Al₂O₃ with 7.2 OH per nm²", "note": "2p3/2 of Al bonded to 5 O; the mean of 1 at 0.20 and 3 at 0.64 in r²SCAN", "r²SCAN": 0.53, "HSE06": 0.54, "PBEsol": 0.53}, {"member": "amorphous SiO₂ with 4.1 OH per nm²", "note": "2p3/2 of Si bonded to 4 O; its sort is unchecked against measurements", "r²SCAN": 0.02, "HSE06": 0.02, "PBEsol": 0.04}, {"member": "amorphous InGaZnO₄ with 6.9 OH per nm²", "note": "2p3/2 of Ga bonded to 4 O; the mean of 2 at 0.18 and 2 at 0.51 in r²SCAN; its sort is unchecked against measurements", "r²SCAN": 0.34, "HSE06": 0.36, "PBEsol": 0.37}, {"member": "amorphous HfO₂ with 6.7 OH per nm²", "note": "4f7/2 of Hf bonded to 6 O; its sort is unchecked against measurements", "r²SCAN": 0.26, "HSE06": 0.28, "PBEsol": 0.26}, {"member": "amorphous Ta₂O₅ with 4.7 OH per nm²", "note": "4f7/2 of Ta bonded to 5 O; its sort is unchecked against measurements", "r²SCAN": -0.14, "HSE06": -0.17, "PBEsol": -0.11}], "agreement": {"margin": 0.1, "all methods": {"on_each_member's_sign": {"agree": 4, "disagree": 0, "too_close_to_tell": 1}, "on_each_pair's_order": {"agree": 9, "disagree": 0, "too_close_to_tell": 1}}, "HSE06 against r²SCAN": {"on_each_member's_sign": {"agree": 4, "disagree": 0, "too_close_to_tell": 1}, "on_each_pair's_order": {"agree": 9, "disagree": 0, "too_close_to_tell": 1}, "mean_difference": 0.004, "mean_absolute_difference_as_percent_of_the_mean_size": 6.2, "mean_absolute_difference_in_changes_between_members_as_percent_of_their_mean_size": 7.2}, "PBEsol against r²SCAN": {"on_each_member's_sign": {"agree": 4, "disagree": 0, "too_close_to_tell": 1}, "on_each_pair's_order": {"agree": 9, "disagree": 0, "too_close_to_tell": 1}, "mean_difference": 0.016, "mean_absolute_difference_as_percent_of_the_mean_size": 6.2, "mean_absolute_difference_in_changes_between_members_as_percent_of_their_mean_size": 5.4}}}]}